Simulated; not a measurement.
{"formula": "SmVO3", "space_group": "P2_1/c", "property": "relaxed structure and formation energy", "method": {"name": "r²SCAN+U (U = 1 eV on V)", "program": "our DFT code", "known_error": "On oxides and halides with a U in our tests, it missed measured formation enthalpies by 0.03 eV per atom and volumes by 1% on average. Its competing phases and elements may have used any of our builds. Put on one zero, their energies agreed within 0.13 meV per atom in nine of ten, but about one magnetic run in fifty ended in another state."}, "notes": ["A learned potential took the relaxation's first steps, and DFT finished it. No distortion of lower symmetry was looked for, except any that an order of spins or orbitals brings, so the crystal may be unstable against one.", "The hull is built from a list of measured and predicted phases of these elements, in the same method. Most of those were relaxed by a learned potential and then loosely by DFT, which in a few left the potential's cell as it was.", "The energies of the metals with a U, and of O₂, F₂ and Cl₂, each have a shift that is fitted to measured formation enthalpies.", "A label such as V1 counts that element's sites, in the structure's order.", "Sm is calculated as trivalent, with its 4f electrons held in the core, so their moment and levels are left out. Its PAW file is pslibrary's, regenerated with an added f projector that was set by agreement with VASP.", "In our tests on oxides, the gap in r²SCAN with a U missed measured ones by 0.5 eV on average, and was about as often too wide as too narrow.", "r²SCAN+U can choose the wrong magnetic order, or give one to a crystal that really has none.", "With a U, an order of the d orbitals can distort a crystal far more than it really does."], "caution": "Some of these results are doubtful; see the notes after them.", "structure": {"cell": {"a": 7.611, "b": 5.384, "c": 5.682, "beta": 90.17}, "sites": [["Sm", "4e", 0.2499, 0.018, 0.4362], ["V", "2a", 0, 0, 0], ["V", "2b", 0.5, 0, 0], ["O", "4e", 0.0497, 0.2022, 0.6953], ["O", "4e", 0.2502, 0.5965, 0.5288], ["O", "4e", 0.4483, 0.1925, 0.7068]], "relaxed_in": "r²SCAN+U (U = 1 eV on V)", "before_relaxation": {"source": "a calculated one from the Materials Project", "space_group": "Pnma", "cell": {"a": 5.693, "b": 7.646, "c": 5.369}, "sites": [["Sm", "4c", 0.0631, 0.25, 0.4842], ["V", "4a", 0, 0, 0], ["O", "4c", 0.4664, 0.25, 0.5988], ["O", "8d", 0.1954, 0.5499, 0.7018]]}}, "values": {"formation_energy_eV_per_atom": -3.257, "energy_above_hull_meV_per_atom": 0, "band_gap_eV": 1.38, "gap_is_direct": true, "least_direct_gap_eV": 1.38, "density_g_per_cm3": 7.11, "volume_Å3_per_atom": 11.64, "magnetic_order_without_4f_moments": "antiferromagnetic", "kind_of_order_is_decided_in_this_method": true, "net_moment_without_4f_moments_μB_per_formula_unit": 0.0, "dimensions_of_bonding": 3, "is_polar": false, "nearest_neighbours_Å": {"V–O": 1.98, "Sm–O": 2.33}, "neighbours": {"Sm": "8 O at 2.33 to 2.69 Å [1 more O at 3.16 Å]", "V1": "6 O (2 at 1.98, 2 at 1.99 and 2 at 2.08 Å) [VO₆ octahedron]", "V2": "6 O (2 at 1.98, 2 at 2.00 and 2 at 2.07 Å) [VO₆ octahedron]", "O1": "2 V at 1.99 and 2.08 Å (149° apart) and 3 Sm (1 at 2.34, 1 at 2.54 and 1 at 2.67 Å)", "O2": "2 V at 1.98 Å (148° apart) and 2 Sm at 2.33 and 2.40 Å", "O3": "2 V at 2.00 and 2.07 Å (148° apart) and 3 Sm (1 at 2.35, 1 at 2.53 and 1 at 2.69 Å)"}, "shortest_distances_of_other_pairs_Å": {"Sm–V": 3.12, "Sm–Sm": 3.78, "V–V": 3.81}, "lowest_mixture_of_other_formulas": [{"formula": "Sm2O3", "space_group": "Ia-3", "share_of_atoms": 0.5, "formation_energy_eV_per_atom": -3.812, "structure_is_from": "the Materials Project"}, {"formula": "V2O3", "space_group": "C2/c", "share_of_atoms": 0.5, "formation_energy_eV_per_atom": -2.517, "structure_is_from": "the Materials Project"}], "energy_above_that_mixture_meV_per_atom": -93}, "measured": ["Measured on SmVO3 (perovskite, Pnma): density 7.03 g/cm³ (from unit-cell volume).", "Measured on SmVO3 (Pm-3m): volume 11.77 Å³/atom (diffraction)."], "notes_on_the_results": {"notes": ["The crystal's structure is within 0.1 Å of space group Pnma.", "The crystal's relaxation began in space group Pnma with 20 atoms in the primitive cell, and didn't keep that symmetry.", "The formation energy is relative to rhombohedral Sm (with weak antiferromagnetic 5d moments in r²SCAN+U; another order or stacking of that metal may lie slightly lower), V's fitted energy and O₂'s fitted energy.", "Learned potentials relaxed some other structures of this formula and put them higher, and DFT didn't calculate them. The nearest is in space group Pm-3m, and is estimated to lie about 140 meV per atom higher.", "Formation energies here have false steps from one lanthanide to the next. In our tests against measurement, and relative to La₂O₃, the sesquioxides in plain r²SCAN are bound too weakly by 0.4 eV for each Pr, 0.25 for Nd and 0.1 for Sm, and too strongly for Tb to Tm. The steps are smaller in alloys. The energy above the hull mostly cancels these steps. These calculations overstate the lanthanides' contraction. In our r²SCAN tests against measured cells, insulators' volumes were typically 2% too large with Pr or Nd and 1 to 2% too small with Dy to Tm, against 0.5% too large with Y, La or Lu. Sm's empty 4f level may really lie below the conduction band, and narrow the gap.", "Occupations of the d shells' natural orbitals, out of 1 for each spin, with U = 1 eV on V: V2, majority 0.97, 0.96, 0.28, 0.22, 0.16 and minority 0.23, 0.20, 0.11, 0.09, 0.08; V1, majority 0.98, 0.96, 0.28, 0.21, 0.17 and minority 0.23, 0.20, 0.12, 0.09, 0.08.", "The electrons with a U may settle in several states, and this is the lowest that a search found in this cell. The orbitals with a U have less symmetry than the starting structure, and the atoms were free to follow.", "The band gap is direct, at the zone-boundary point k = (0, 0.5, 0.5). The valence bands are as high at the zone-boundary point k = (0.5, 0.5, −0.5), to within 0.01 eV. Here k is in the reciprocal axes of the conventional cell."]}, "run_times": {"relaxation_and_ground_state": ["The learned potential PET-OMat, first guess at the structure, which DFT may not use (20 atoms): 8 s on 4 vCPUs (AMD EPYC).", "Our DFT code, r²SCAN+U single point, 27 runs: from 8 s (20 atoms, 24 k-points, spin-polarised, light settings) to 4.2 min (20 atoms, 192 k-points, spin-polarised) on 4 vCPUs, summing to 31 min.", "Our DFT code, r²SCAN+U single point, 36 runs: from 7 s (20 atoms, 32 k-points, spin-polarised, light settings) to 58 s (40 atoms, 16 k-points, spin-polarised, light settings) on 16 vCPUs (Intel Xeon), summing to 16 min.", "Our DFT code, r²SCAN+U search for the lowest filling of the orbitals, 2 runs (20 atoms, 18 k-points, spin-polarised, light settings): 31 s to 6.8 min each on 4 vCPUs.", "Our DFT code, r²SCAN+U search for the lowest filling of the orbitals, 2 runs (20 atoms, 12 k-points, spin-polarised, light settings): 8 to 40 s each on 16 vCPUs (Intel Xeon).", "Our DFT code, r²SCAN+U relaxation, 20 runs (20 atoms, spin-polarised): from 16 s (90 k-points, 5 steps) to 4.9 min (160 k-points, 2 steps) on 16 vCPUs, summing to 20 min.", "Our DFT code, r²SCAN+U single point with band energies, 3 runs (20 atoms, 160 k-points, spin-polarised): from 53 s (bands at 152 k-points) to 80 s (bands at 30 k-points) on 16 vCPUs (Intel Xeon), summing to 3.4 min.", "Together these used 13 vCPU-hours."]}}